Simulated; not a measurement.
{"formula": "BaLaAgSe2S", "space_group": "Cmcm", "property": "point defect", "of": {"defect": "Zr on La's site"}, "method": {"name": "HSE06 supercell at one k-point, with the atoms held where r²SCAN+rVV10 left them after a search in PBEsol, and corrected for its size", "program": "VASP 6.6.1, with our DFT code for the band gap and the permittivities, and pydefect 0.10.1 for the correction"}, "notes": ["Charges from +1 to −1 were calculated, in a supercell of 48 atoms whose images lie 9.6 Å apart. There, at one mean-value k-point, away from Γ, VASP relaxed eleven defect structures with PBEsol, and then, with r²SCAN+rVV10, the best at each charge that the defect held. A relaxation stops, often at its first step in the second functional, once it is predicted to gain under 4 meV more in the first or 8 meV in the second, and that gain is counted. One that runs out of steps may have up to 50 meV left. The size correction (after Kumagai and Oba) uses a static permittivity of 12.4 to 15.5 by axis.", "VASP then ran HSE06 on four of the defect's structures and on the perfect cell, with the atoms held. Those are the states that were stable in r²SCAN or might become so, with any other spin that lay lowest in PBEsol but that neither of the two could hold, and the hybrid hasn't tested any other charge. The valence-band top is the perfect cell's highest level, moved by r²SCAN's step from its k-point to the true top, and the gap of 2.3 eV is HSE06's by our DFT code.", "Only the nearest neighbours are listed, so longer bonds may be left out.", "The remaining notes are on the crystal's structure and ground state.", "r²SCAN+rVV10 puts Cu's and Ag's filled d levels too high, so such a compound's gap is typically 0.6 to 1.1 eV too narrow, and can close."], "caution": "Some of these results are doubtful; see the notes after them.", "structure": {"cell": {"a": 4.343, "b": 14.02, "c": 10.804}, "sites": [["Ag", "4c", 0, 0.4732, 0.25], ["Ba", "4c", 0, 0.7399, 0.25], ["La", "4a", 0, 0, 0], ["Se", "8f", 0, 0.3567, 0.0588], ["S", "4c", 0, 0.0755, 0.25]], "relaxed_in": "r²SCAN+rVV10", "starting_structure": "a calculated one from the Open Quantum Materials Database"}, "values": {"host_band_gap_eV": 2.31, "stable_charges": [1, 0], "further_charges_may_be_stable": true, "transition_levels": [{"charges": "+1/0", "above_valence_band_eV": 2.0, "below_conduction_band_eV": 0.31}]}, "ground_state": {"method": "r²SCAN+rVV10", "program": "our DFT code", "energy_above_hull_meV_per_atom": 0, "magnetic_order": "none"}, "notes_on_the_results": {"notes": ["As the Fermi level rises through the gap, the defect's charge goes from +1 to 0. (+1/0) lies 2.00 eV above the valence-band top and 0.31 eV below the conduction-band bottom. No negative state was found to be stable in the gap (but no starting structure put a second electron into the first one's distortion).", "Counting from the valence-band top, the study from r²SCAN+rVV10's energies, in the same gap, has (+1/0) at 1.80 eV. That study's energy at a charge of 0 isn't plain r²SCAN's, whose self-interaction tends to spread a carrier. The trapped electron's energy is taken from its orbital, as calculated in the same structure without that carrier.", "At a charge of +1, it has 2 S at 2.68 Å, 4 Se at 2.76 Å and 4 Ag at 3.48 to 3.51 Å, where La had 2 S at 2.90 Å, 4 Se at 3.03 Å and 4 Ag at 3.49 Å. At a charge of 0, with one unpaired electron and 88% of the atoms' spin on one Zr, it has 2 S at 2.69 Å, 4 Se at 2.85 Å and 4 Ag at 3.49 Å, where La had 2 S at 2.90 Å, 4 Se at 3.03 Å and 4 Ag at 3.49 Å.", "With self-interaction taken out, the study in r²SCAN traps an electron 0.51 eV from the conduction-band bottom, at a charge of 0. Methods can differ by half an eV or more on such a carrier, even on one structure.", "Where Zr has a partly filled d or f shell, its levels are less sure, since its structures and spins come from semilocal functionals, and a hybrid too can misplace such a shell. Much of the conduction-band bottom lies on La, whose 4f levels r²SCAN+rVV10 misplaces, so the defect's levels are less sure than usual."], "on_the_method": {"known_error": "Twenty donors' levels were 0.13 eV from measured ones on average, but the eight deeper than 0.1 eV were 0.3 off and the worst 1.2."}}, "run_times": {"this_property": ["Our DFT code, r²SCAN single point, 2 runs (12 atoms): 12 s (48 k-points) and 18 s (144 k-points) on 4 vCPUs (AMD EPYC).", "Our DFT code, r²SCAN single point with band energies (12 atoms, 48 k-points, bands at 52 k-points): 10 s on 16 vCPUs (AMD EPYC).", "Our DFT code, r²SCAN single point with band energies, 2 runs (12 atoms, 48 k-points): 13 s (bands at 16 k-points) and 14 s (bands at 8 k-points) on 4 vCPUs (AMD EPYC).", "Our DFT code, HSE06 single point with band energies (12 atoms, 48 k-points, bands at 2 k-points): 4.6 min on 16 vCPUs (Intel Xeon).", "Our DFT code, r²SCAN single point with band energies (12 atoms, 81 k-points, bands at 4 k-points): 21 s on 4 vCPUs (Intel Xeon).", "Our DFT code, r²SCAN DFPT Γ-point phonons, permittivity and Born charges with their ground state (12 atoms, 48 k-points, further k-points of its own for the field's response): 55 s on 16 vCPUs (AMD EPYC).", "pydefect, finite-size charge corrections, 19 runs: 2 to 4 s each on 4 vCPUs, summing to 48 s.", "Its runs, timed or not, include those on the perfect crystal, and the semilocal search for the defect's structures."]}}